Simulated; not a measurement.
{"formula": "Gd2Ti3Ge4", "space_group": "Pnma", "property": "electric field gradients and quadrupole couplings", "method": {"name": "r²SCAN", "program": "dft", "known_error": "In our tests on 74 crystals, none a known magnet or with a U, 83 quadrupole couplings lay typically 10% from the measured ones, but small ones can be far off, and in four salts with nearly degenerate d orbitals Fe's Mössbauer splittings were mostly 1.6 to 3 times too large."}, "notes": ["The gradients are for atoms at rest. Vzz is the tensor's principal value of largest size. A coupling is the size of eQVzz/h, for the isotope's tabulated quadrupole moment Q (Stone, IAEA, INDC(NDS)-0833, 2021). A site's number counts its element's sites in the structure's order.", "Spin–orbit coupling is left out, which can move the gradients at and beside Gd. In our tests it moved some heavy elements' by next to nothing, and Bi's in Bi₂Se₃ by over half.", "The gradient at Gd is less sure than the known error says: in our tests on three metals, Gd's was 0.4 to 1.6 times the measured one.", "The gradients are those of the magnetic state, whose order, uneven filling of the orbitals or slight distortion can give a site a gradient or an asymmetry that the structure's symmetry forbids. Where it makes a site's atoms differ, the largest is given. An NQR line leaves out the hyperfine field of that order, which would split it.", "The remaining notes are on the crystal's structure and ground state.", "r²SCAN can give a metal moments that are too large, or that the real one lacks, and can choose the wrong order."], "caution": "Some of these results are doubtful; see the notes after them.", "structure": {"cell": {"a": 7.04, "b": 13.524, "c": 7.205}, "sites": [["Gd", "8d", -0.0047, 0.0959, 0.1722], ["Ti", "4c", 0.3298, 0.25, 0.9891], ["Ti", "8d", 0.1589, 0.1262, 0.6693], ["Ge", "4c", 0.1885, 0.25, 0.3726], ["Ge", "4c", 0.4606, 0.25, 0.6339], ["Ge", "8d", 0.172, 0.5434, 0.4552]], "relaxed_in": "r²SCAN", "starting_structure": "a calculated one from the Open Quantum Materials Database"}, "values": {"sites": {"Gd": {"Vzz_1e21_V_per_m2": 4.42, "asymmetry": 0.46, "isotope": "155Gd", "quadrupole_coupling_size_MHz": 136, "highest_NQR_line_MHz": 70.2}, "Ti1": {"Vzz_1e21_V_per_m2": -1.27, "asymmetry": 0.36, "Vzz_axis": "towards a neighbouring Ge", "isotope": "49Ti", "quadrupole_coupling_size_MHz": 7.6, "highest_NQR_line_MHz": 1.61}, "Ti2": {"Vzz_1e21_V_per_m2": 1.42, "asymmetry": 0.28, "Vzz_axis": "at 51° to its shortest bond (to Ge)", "isotope": "49Ti", "quadrupole_coupling_size_MHz": 8.47, "highest_NQR_line_MHz": 1.8}, "Ge1": {"Vzz_1e21_V_per_m2": 9.11, "asymmetry": 0.27, "isotope": "73Ge", "quadrupole_coupling_size_MHz": 43.2, "highest_NQR_line_MHz": 7.15}, "Ge2": {"Vzz_1e21_V_per_m2": 6.5, "asymmetry": 0.1, "isotope": "73Ge", "quadrupole_coupling_size_MHz": 30.8, "highest_NQR_line_MHz": 5.13}, "Ge3": {"Vzz_1e21_V_per_m2": 7.57, "asymmetry": 0.29, "isotope": "73Ge", "quadrupole_coupling_size_MHz": 35.9, "highest_NQR_line_MHz": 5.94}}}, "ground_state": {"method": "r²SCAN", "program": "dft", "energy_above_hull_meV_per_atom": 0, "magnetic_order": "ferromagnetic"}, "notes_on_the_results": {"notes": ["At Gd, Ge1, Ge2 and Ge3, a coarser mesh of k-points may change the gradient by up to a quarter, or by 0.04 × 10²¹ V/m² where it is small."]}, "run_times": {"this_property": ["r²SCAN single point with electric field gradients, 2 runs (36 atoms, spin-polarised): 4.9 min (150 k-points) and 5.3 min (72 k-points) on 16 vCPUs (Intel Xeon)."]}}